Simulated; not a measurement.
{"formula": "MgTiPd2Cu2Al2", "space_group": "P-4m2", "property": "electric field gradients and quadrupole couplings", "method": {"name": "r²SCAN", "program": "our DFT code", "known_error": "In our tests on 74 crystals, 83 quadrupole couplings of various elements lay typically 10% from the measured ones, and within 25% four times in five, though small ones can be far off."}, "notes": ["The gradients are for atoms at rest. Vzz is the tensor's principal value of largest size. A coupling is the size of eQVzz/h, for the isotope's tabulated quadrupole moment Q (Stone, IAEA, INDC(NDS)-0833, 2021). A site's number counts its element's sites in the structure's order.", "The gradient at Pd is what is left of large parts that cancel. In our repeats of gradients over 0.3 × 10²¹ V/m² that passed our other checks, our DFT code's and VASP's sizes differed by over a quarter at 3 of 36 sites of Pd and 12 of 55 of Pt."], "caution": "Some of these results are doubtful; see the notes after them.", "values": {"sites": {"Mg": {"Vzz_1e21_V_per_m2": -0.03}, "Ti": {"Vzz_1e21_V_per_m2": -0.96, "asymmetry": 0.0, "isotope": "49Ti", "quadrupole_coupling_size_MHz": 5.74, "highest_NQR_line_MHz": 1.23}, "Pd": {"Vzz_1e21_V_per_m2": -1.94, "asymmetry": 0.23, "isotope": "105Pd", "quadrupole_coupling_size_MHz": 31.0, "highest_NQR_line_MHz": 9.21}, "Cu": {"Vzz_1e21_V_per_m2": 1.32, "asymmetry": 0.25, "Vzz_axis": "at right angles to c", "isotope": "63Cu", "quadrupole_coupling_size_MHz": 7.03, "highest_NQR_line_MHz": 3.55}, "Al1": {"Vzz_1e21_V_per_m2": -2.06, "asymmetry": 0.0, "isotope": "27Al", "quadrupole_coupling_size_MHz": 7.31, "highest_NQR_line_MHz": 2.19}, "Al2": {"Vzz_1e21_V_per_m2": 0.95, "asymmetry": 0.0, "isotope": "27Al", "quadrupole_coupling_size_MHz": 3.38, "highest_NQR_line_MHz": 1.01}}}, "structure": {"cell": {"a": 4.37, "c": 6.029}, "sites": [["Mg", "1a", 0, 0, 0], ["Ti", "1c", 0.5, 0.5, 0.5], ["Pd", "2g", 0, 0.5, 0.2654], ["Cu", "2g", 0, 0.5, 0.7444], ["Al", "1b", 0.5, 0.5, 0], ["Al", "1d", 0, 0, 0.5]], "relaxed_in": "r²SCAN", "starting_structure": "a calculated one from the Open Quantum Materials Database"}, "ground_state": {"method": "r²SCAN", "program": "our DFT code", "energy_above_hull_meV_per_atom": 56, "magnetic_order": "none"}, "notes_on_the_results": {"notes": ["By Löwdin's projections, Cu's d orbitals hold 9.74 electrons, and dxy + dx²−y² − (dxz + dyz)/2 − dz² is −0.02, with z along the axis of Vzz. These counts move charge from anions to cations, so they compare only between sites with like neighbours, and to about 0.03 electron. A positive imbalance makes Vzz more positive, but uneven p orbitals, which aren't counted, often outweigh it.", "At Mg, Ti, Pd, Al1 and Al2, a coarser mesh of k-points may change the gradient by up to a quarter, or by 0.04 × 10²¹ V/m² where it is small.", "At Mg the asymmetry comes out as 0.00, and 25Mg's coupling and highest NQR line as 0.147 and 0.044 MHz. Only Vzz is given as a value, and it shows only that the gradient is near zero, since in a metal so small a one may be mostly the k-mesh's noise."]}, "run_times": {"this_property": ["Our DFT code, r²SCAN single point with electric field gradients (8 atoms, 3,380 k-points): 23 s on 16 vCPUs (AMD EPYC).", "Our DFT code, r²SCAN single point with electric field gradients (8 atoms, 1,694 k-points): 47 s on 4 vCPUs (AMD EPYC).", "Our DFT code, r²SCAN single point (8 atoms, 768 k-points): 36 s on 4 vCPUs (AMD EPYC).", "Together these used 12 vCPU-minutes."]}}